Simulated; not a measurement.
{"formula": "CaRh2P2", "space_group": "P-3m1", "property": "plasma frequency and Fermi velocity", "method": {"name": "r²SCAN", "program": "The DFT code and BoltzTraP2 26.3.1", "known_error": "In our tests on 28 metals, its plasma frequencies missed the measured ones by 13% in the median and were mostly too high, most of all in the magnets Fe and FeSn, at 1.7 and 2.6 times the measured."}, "notes": ["BoltzTraP2 interpolated the bands from 294 irreducible k-points. The sums over the Fermi surface are at 300 K, without spin–orbit coupling. The plasma frequency is Drude's, unscreened. All electrons are taken to have one mean free path λ, which isn't calculated. Correlations that make electrons heavier are left out."], "structure": {"cell": {"a": 3.898, "c": 6.681}, "sites": [["Ca", "1a", 0, 0, 0], ["Rh", "2d", "1/3", "2/3", 0.3659], ["P", "2d", "1/3", "2/3", 0.7159]], "relaxed_in": "r²SCAN", "starting_structure": "a calculated one from the Open Quantum Materials Database"}, "values": {"plasma_frequency_eV": 5.26, "rms_fermi_velocity_1e5_m_per_s": 5.88, "resistivity_times_mean_free_path_1e-16_ohm_m2": 11.1, "lowest_plasma_frequency_eV": 3.3, "highest_plasma_frequency_eV": 6.01, "resistivity_times_mean_free_path_along_best_axis_1e-16_ohm_m2": 9.0, "resistivity_times_mean_free_path_along_worst_axis_1e-16_ohm_m2": 20.8}, "ground_state": {"method": "r²SCAN", "program": "dft", "energy_above_hull_meV_per_atom": 49, "magnetic_order": "none"}, "notes_on_the_results": {"notes": ["The plasma frequency is 6.01 eV in the ab plane and 3.30 along c, with a root mean square of 5.26. On their own k-mesh, these sums have 0.54 states per eV and atom at the Fermi level.", "The resistivity times λ is 9.00 × 10⁻¹⁶ Ω m² in the ab plane and 20.8 along c, with a harmonic mean of 11.1.", "The remaining notes are on the crystal's structure and ground state.", "The crystal lies 49 meV per atom above another structure of this formula, one built by analogy with a form of CaIr₂P₂, in space group P3_221."]}, "run_times": {"this_property": ["r²SCAN single point with band energies, 3 runs (5 atoms, 600 k-points): from 16 s (bands at 101 k-points) to 32 s (bands at 294 k-points) on 4 vCPUs (Intel Xeon), summing to 67 s.", "BoltzTraP2, band interpolation and Boltzmann transport, 2 runs (5 atoms, 4 bands): 7 s (101 irreducible k-points) and 8 s (294 irreducible k-points) on 4 vCPUs (Intel Xeon).", "Together these used 5.5 vCPU-minutes."]}}